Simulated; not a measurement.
{"material": "amorphous SiO₂/largely crystalline HfO₂ with an oxide layer of 75% Nb and 25% Zr", "family": "dipole layers between amorphous silica and largely crystalline hafnia", "design": {"dopant": "Nb", "codopant": "Zr", "share": 25}, "added_cations_1e14_per_cm2": {"Nb": 5.44, "Zr": 1.81}, "method": "Learned potentials made this structure. NEP89 quenched the two films, and PET-MAD relaxed them, and then, with every mass set to 25 u, melted the middle of the stack at 5000 K, held it at 3200 K for 4.5 ps, cooled it to 1400 K in 9 ps and then to 100 K, and relaxed it. r²SCAN at 500 eV (PAW, Γ point, dipole correction) then relaxed it for up to 12 steps, towards 0.12 eV/Å. Atoms tagged 0 stayed where the potentials put them, and those tagged 2 moved as one body. The undoped stacks' and crystalline oxides' values were calculated beforehand in the DFT code, with the same PAW files. A threshold shift is the vacuum step of a blank, which is the same stack with a layer of HfO₂, less this stack's.", "check_against_measurements": "This method missed its check: for six elements, differences between mean shifts were 0.32 V off, where 0.25 was allowed and predicting no change gives 0.44. That supports a large change's direction, and not its size. The other quantities are unchecked. No measured shift was compared for Nb. No measured shift was compared for Zr.", "limits": "There is no silicon channel, gate metal or fixed charge, and the layer was put at the interface by hand. The potentials have no explicit long-range electrostatics. PET-MAD's energies favour large dipoles more than r²SCAN's do, so it probably exaggerates differences between layers. The slab's free faces can set its gap. The melt's height is fixed by an assumed volume for each oxide, which the added thickness mostly repeats.", "note": "This is one small glass. Its step scatters from glass to glass by 0.6 to 1.2 V, depending on the layer, so only the mean of many is a prediction. A state's shares are as the DFT code divides it among the atoms, and another division would give other shares.", "zero_of_the_shifts": "The blank only adds HfO₂ to HfO₂, which should shift nothing, yet its vacuum step lies 0.26 ± 0.05 V from that of the stack with no layer, for an unknown cause. So the zero of these shifts is unsure by about that much, and those from the blank were mostly more negative than the measured ones. This layer's mean shift is negative from the blank and positive from the stack with no layer, so the calculation doesn't show which way it moves a threshold.", "threshold_shift_of_all_cells_V": {"mean": -0.156, "standard_error": 0.06, "cells": 126, "mean_from_the_stack_with_no_layer": 0.112}, "r2SCAN": {"vacuum_step_hafnia_less_silica_eV": -1.21, "slab_gap_eV": 3.082, "highest_filled_state_shares": {"Si": 0.0, "O": 0.95, "Hf": 0.05, "Nb": 0.0, "Zr": 0.0}, "lowest_empty_state_shares": {"Si": 0.0, "O": 0.3, "Hf": 0.04, "Nb": 0.65, "Zr": 0.01}, "threshold_shift_V": -0.932, "largest_force_left_eV_per_angstrom": 0.109, "dopants": {"Nb": {"effective_coordination_number": 4.83, "oxygen_bond_angstrom": 1.932, "share_of_its_oxygens_on_Si": 0.38, "share_of_its_oxygens_on_Hf": 0.46}, "Zr": {"effective_coordination_number": 5.39, "oxygen_bond_angstrom": 2.095, "share_of_its_oxygens_on_Si": 0.27, "share_of_its_oxygens_on_Hf": 0.73}}, "Si_O_Si_bridges": 41, "oxygens_on_one_Si": 14, "O_O_bonds": 0}, "structure_from_the_learned_potentials": {"cell_angstrom": [10.5, 10.5, 30.0], "elements": "Si Si O O O Si O Si Si O O Si O O Si O O O O O O Si O O Si Si Si Si O O O Si O O O O Si O Si O O O O O Si O O O Si O O Si O Si O O Si O O O Si O Si O O O O O Si O Si O Hf O Hf O O O O O O O O O Hf Hf Hf Hf O O O O O O O Hf Hf Hf O O O O O Hf Hf O O O O Hf O Hf O O O Hf O Hf Hf O Hf O O Hf O O O O Hf Hf Hf O Hf O O O O O Hf O Hf O O O Nb O Zr Nb O Zr O O O O O Nb O O O Nb O O O O Nb O Nb O O O O", "tags": "110100111011100001001011010000100110001000000011011111000101111100111011111111111121212121222112112221222221222212122122121212212121112121111222111111111111111111111111111", "positions_angstrom": [[4.382, 5.397, 13.607], [5.747, 7.518, 9.643], [6.332, 1.3, 5.34], [3.029, 4.906, 12.817], [5.314, 8.679, 8.548], [4.929, 1.329, 6.194], [1.352, 9.162, 14.511], [7.913, 2.871, 10.309], [10.408, 10.457, 11.913], [9.841, 3.925, 7.068], [6.506, 3.229, 11.09], [9.876, 1.21, 14.75], [2.687, 2.932, 10.806], [1.359, 10.039, 5.587], [8.41, 9.022, 7.535], [3.289, 8.158, 5.767], [5.456, 6.79, 6.564], [10.091, 0.344, 13.435], [3.045, 9.826, 7.78], [9.927, 9.384, 7.106], [4.52, 6.594, 10.128], [8.284, 3.799, 7.529], [0.64, 1.15, 11.096], [9.883, 2.784, 14.208], [10.483, 0.13, 6.232], [9.153, 6.314, 13.834], [7.74, 1.018, 6.115], [6.879, 6.454, 7.258], [4.402, 2.863, 6.274], [0.426, 1.409, 7.102], [0.741, 3.903, 11.672], [3.821, 6.833, 6.546], [3.861, 0.31, 5.504], [4.952, 1.811, 12.583], [5.373, 4.134, 13.542], [8.003, 7.577, 6.93], [0.567, 2.962, 7.494], [3.082, 6.84, 8.025], [1.048, 2.622, 10.617], [7.867, 2.301, 7.101], [8.279, 9.181, 9.127], [9.19, 0.723, 5.361], [6.716, 6.516, 8.877], [3.444, 5.372, 5.92], [4.472, 10.071, 8.553], [1.948, 3.514, 6.919], [7.919, 5.243, 18.987], [4.016, 10.451, 10.067], [2.856, 9.693, 6.15], [0.17, 6.728, 13.777], [9.011, 2.89, 11.514], [3.456, 5.812, 9.206], [6.44, 0.084, 10.741], [8.845, 3.332, 13.077], [8.104, 3.951, 9.121], [0.556, 2.949, 9.112], [3.469, 4.04, 6.87], [8.97, 10.082, 11.337], [7.447, 10.14, 6.897], [0.697, 1.201, 15.708], [6.064, 2.99, 12.653], [0.897, 9.182, 11.915], [2.288, 4.406, 11.476], [3.212, 10.071, 12.684], [3.98, 4.497, 8.375], [5.157, 0.792, 7.728], [2.297, 5.482, 10.267], [8.162, 1.42, 9.608], [2.069, 8.967, 13.008], [7.414, 4.981, 6.833], [7.934, 10.403, 10.161], [6.446, 8.042, 10.982], [6.046, 4.391, 18.536], [0.156, 7.542, 18.809], [9.488, 3.771, 19.194], [7.413, 2.638, 13.475], [9.306, 2.432, 20.889], [7.474, 2.762, 18.995], [5.687, 5.371, 20.264], [3.172, 0.27, 16.269], [5.946, 10.448, 20.371], [9.995, 5.084, 20.566], [2.386, 9.514, 24.651], [5.857, 7.749, 21.084], [2.384, 2.829, 23.125], [0.706, 6.637, 20.545], [5.883, 8.078, 23.131], [7.499, 1.351, 20.512], [4.134, 6.675, 22.645], [6.637, 7.789, 14.845], [9.386, 9.51, 24.656], [7.634, 9.197, 22.838], [2.383, 1.453, 24.598], [9.318, 7.767, 20.921], [3.976, 5.236, 18.188], [4.136, 0.164, 24.223], [4.298, 1.728, 17.23], [2.416, 3.782, 19.113], [2.384, 6.704, 24.601], [0.634, 9.197, 22.835], [0.637, 6.676, 22.644], [4.246, 0.219, 18.642], [0.634, 3.947, 22.833], [5.884, 2.83, 23.126], [7.635, 0.163, 24.224], [2.382, 4.262, 24.652], [7.633, 6.677, 22.645], [7.73, 0.234, 18.58], [4.133, 1.426, 22.642], [7.635, 5.413, 24.224], [0.637, 1.425, 22.64], [9.385, 2.829, 23.125], [5.776, 8.41, 17.023], [5.886, 4.258, 24.654], [5.909, 2.429, 21.074], [4.134, 5.413, 24.226], [7.636, 1.425, 22.641], [7.619, 1.733, 17.086], [0.635, 5.413, 24.223], [9.385, 6.7, 24.598], [0.79, 1.09, 20.576], [4.135, 3.948, 22.837], [2.396, 5.426, 20.27], [9.385, 8.079, 23.129], [2.375, 7.807, 21.062], [4.138, 9.2, 22.834], [9.384, 1.449, 24.594], [1.252, 4.816, 15.348], [2.386, 8.08, 23.128], [4.147, 1.216, 20.541], [0.635, 0.164, 24.221], [8.642, 6.234, 15.395], [4.074, 6.743, 20.496], [2.458, 0.131, 20.599], [5.884, 9.507, 24.66], [6.229, 5.938, 17.133], [9.385, 4.26, 24.652], [0.722, 4.582, 18.117], [4.299, 6.9, 17.141], [2.492, 2.68, 20.939], [0.731, 3.351, 16.476], [5.886, 1.448, 24.593], [7.635, 3.948, 22.835], [5.882, 6.699, 24.6], [7.462, 7.331, 16.424], [8.758, 8.559, 16.957], [1.846, 6.628, 14.819], [5.911, 9.712, 18.457], [9.267, 3.032, 17.138], [7.482, 6.662, 20.499], [4.337, 7.919, 18.891], [0.505, 9.836, 17.717], [5.936, 2.975, 16.879], [2.48, 7.838, 16.47], [5.244, 6.538, 12.855], [1.663, 9.79, 16.294], [4.313, 2.739, 19.039], [7.518, 8.18, 19.059], [2.61, 2.881, 17.097], [6.519, 7.888, 12.899], [0.744, 2.375, 19.07], [3.929, 5.923, 15.082], [2.696, 7.515, 13.172], [5.954, 0.444, 16.925], [9.428, 8.892, 18.866], [8.536, 0.876, 15.548], [4.813, 0.135, 11.803], [9.777, 10.3, 20.114], [8.751, 4.918, 13.137], [5.832, 9.619, 13.069], [8.34, 7.435, 12.967]]}, "structure_after_r2SCAN": {"cell_angstrom": [10.5, 10.5, 30.0], "elements": "Si Si O O O Si O Si Si O O Si O O Si O O O O O O Si O O Si Si Si Si O O O Si O O O O Si O Si O O O O O Si O O O Si O O Si O Si O O Si O O O Si O Si O O O O O Si O Si O Hf O Hf O O O O O O O O O Hf Hf Hf Hf O O O O O O O Hf Hf Hf O O O O O Hf Hf O O O O Hf O Hf O O O Hf O Hf Hf O Hf O O Hf O O O O Hf Hf Hf O Hf O O O O O Hf O Hf O O O Nb O Zr Nb O Zr O O O O O Nb O O O Nb O O O O Nb O Nb O O O O", "tags": "110100111011100001001011010000100110001000000011011111000101111100111011111111111121212121222112112221222221222212122122121212212121112121111222111111111111111111111111111", "positions_angstrom": [[4.551, 5.3, 13.582], [5.753, 7.526, 9.647], [6.332, 1.3, 5.34], [3.251, 4.757, 12.739], [5.314, 8.679, 8.548], [4.929, 1.329, 6.194], [1.5, 9.018, 14.501], [8.001, 2.836, 10.293], [10.576, 10.373, 11.85], [9.841, 3.925, 7.068], [6.618, 3.171, 11.12], [10.103, 1.126, 14.702], [2.789, 2.879, 10.673], [1.359, 10.039, 5.587], [8.41, 9.022, 7.535], [3.289, 8.158, 5.767], [5.456, 6.79, 6.564], [10.331, 0.275, 13.38], [3.045, 9.826, 7.78], [9.927, 9.384, 7.106], [4.522, 6.603, 10.124], [8.284, 3.799, 7.529], [0.8, 1.05, 11.004], [10.059, 2.692, 14.156], [10.483, 0.13, 6.232], [9.298, 6.215, 13.746], [7.74, 1.018, 6.115], [6.879, 6.454, 7.258], [4.402, 2.863, 6.274], [0.426, 1.409, 7.102], [0.894, 3.771, 11.709], [3.821, 6.833, 6.546], [3.861, 0.31, 5.504], [5.071, 1.747, 12.651], [5.581, 4.065, 13.59], [8.003, 7.577, 6.93], [0.567, 2.962, 7.494], [3.082, 6.84, 8.025], [1.146, 2.554, 10.57], [7.867, 2.301, 7.101], [8.279, 9.181, 9.127], [9.19, 0.723, 5.361], [6.716, 6.516, 8.877], [3.444, 5.372, 5.92], [4.472, 10.071, 8.553], [1.948, 3.514, 6.919], [8.163, 5.074, 18.893], [4.122, 10.439, 10.096], [2.856, 9.693, 6.15], [0.323, 6.612, 13.749], [9.144, 2.806, 11.46], [3.462, 5.814, 9.206], [6.576, 0.104, 10.837], [9.006, 3.23, 13.033], [8.104, 3.951, 9.121], [0.556, 2.949, 9.112], [3.469, 4.04, 6.87], [9.114, 10.05, 11.304], [7.447, 10.14, 6.897], [0.921, 1.099, 15.666], [6.214, 2.9, 12.683], [1.024, 9.063, 11.872], [2.416, 4.312, 11.439], [3.316, 9.969, 12.686], [3.98, 4.497, 8.375], [5.157, 0.792, 7.728], [2.327, 5.443, 10.281], [8.242, 1.394, 9.571], [2.188, 8.841, 12.976], [7.414, 4.981, 6.833], [8.03, 10.398, 10.178], [6.443, 8.064, 10.983], [6.296, 4.22, 18.493], [0.43, 7.357, 18.79], [9.733, 3.589, 19.198], [7.585, 2.522, 13.457], [9.576, 2.226, 20.876], [7.742, 2.578, 18.988], [5.966, 5.146, 20.246], [3.389, 0.125, 16.258], [6.218, 10.238, 20.344], [10.136, 4.94, 20.57], [2.662, 9.258, 24.637], [6.132, 7.504, 21.066], [2.66, 2.574, 23.111], [0.971, 6.416, 20.529], [6.16, 7.823, 23.117], [7.773, 1.149, 20.499], [4.411, 6.42, 22.631], [6.823, 7.667, 14.821], [9.662, 9.255, 24.641], [7.91, 8.942, 22.824], [2.66, 1.198, 24.584], [9.59, 7.583, 20.901], [4.207, 5.088, 18.217], [4.413, -0.091, 24.208], [4.555, 1.561, 17.202], [2.684, 3.578, 19.119], [2.661, 6.449, 24.586], [0.911, 8.942, 22.821], [0.914, 6.421, 22.63], [4.517, 0.034, 18.606], [0.91, 3.692, 22.818], [6.161, 2.575, 23.111], [7.912, -0.092, 24.21], [2.658, 4.007, 24.638], [7.909, 6.422, 22.63], [8.016, 0.047, 18.552], [4.41, 1.171, 22.627], [7.911, 5.158, 24.21], [0.913, 1.17, 22.625], [9.661, 2.574, 23.111], [5.991, 8.244, 17.013], [6.162, 4.003, 24.64], [6.18, 2.201, 21.058], [4.41, 5.158, 24.212], [7.912, 1.17, 22.626], [7.883, 1.567, 17.072], [0.912, 5.158, 24.209], [9.661, 6.445, 24.584], [1.058, 0.89, 20.557], [4.411, 3.692, 22.823], [2.636, 5.19, 20.3], [9.661, 7.824, 23.115], [2.642, 7.574, 21.04], [4.414, 8.945, 22.82], [9.661, 1.194, 24.58], [1.461, 4.727, 15.367], [2.662, 7.825, 23.114], [4.411, 0.997, 20.517], [0.912, -0.091, 24.207], [8.791, 6.093, 15.307], [4.347, 6.518, 20.479], [2.719, -0.078, 20.543], [6.16, 9.252, 24.645], [6.415, 5.767, 17.08], [9.662, 4.005, 24.638], [0.976, 4.42, 18.152], [4.494, 6.752, 17.142], [2.767, 2.447, 20.927], [0.991, 3.234, 16.489], [6.162, 1.192, 24.578], [7.912, 3.692, 22.821], [6.158, 6.444, 24.586], [7.66, 7.153, 16.399], [8.975, 8.34, 16.959], [1.998, 6.548, 14.814], [6.19, 9.546, 18.436], [9.536, 2.864, 17.139], [7.768, 6.432, 20.478], [4.575, 7.73, 18.894], [0.716, 9.682, 17.693], [6.2, 2.806, 16.862], [2.684, 7.727, 16.462], [5.393, 6.454, 12.829], [1.864, 9.672, 16.269], [4.577, 2.546, 19.019], [7.77, 7.993, 19.073], [2.865, 2.73, 17.088], [6.645, 7.824, 12.903], [1.005, 2.202, 19.067], [4.073, 5.824, 15.047], [2.82, 7.386, 13.127], [6.225, 0.277, 16.905], [9.681, 8.688, 18.884], [8.774, 0.744, 15.502], [4.933, 0.071, 11.843], [10.033, 10.106, 20.113], [8.904, 4.814, 13.06], [5.921, 9.542, 13.129], [8.47, 7.33, 12.882]]}, "run_times": ["melt and quench of 2 cells with the learned potential PET-MAD, 64 runs (171 atoms): 4,089 to 6,558 s each on 4 vCPUs (AMD EPYC).", "r²SCAN relaxation, 128 runs (171 atoms): 105 to 1,025 s each on 16 vCPUs (AMD EPYC, Intel Xeon).", "HSE06 single point, 4 runs (171 atoms): 503 to 756 s each on 16 vCPUs (AMD EPYC)."]}